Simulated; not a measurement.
{"formula": "C26H26F2O2Ti", "space_group": "C2", "property": "band gap", "method": {"name": "HSE06, without phonons or spin–orbit coupling, but for the values that name the coupling", "program": "dft", "known_error": ""}, "notes": ["Coordinates of k are in the reciprocal axes of the conventional cell."], "structure": {"cell": {"a": 20.609, "b": 5.613, "c": 8.891, "beta": 91.21}, "sites": [["Ti", "2a", 0, -0.0019, 0], ["H", "4c", 0.049, 0.5791, 0.8097], ["H", "4c", 0.0528, 0.0816, 0.5335], ["H", "4c", 0.0586, 0.2285, 0.2818], ["H", "4c", 0.068, 0.5332, 0.0702], ["H", "4c", 0.0866, 0.194, 0.7016], ["H", "4c", 0.0786, 0.6529, 0.4573], ["H", "4c", 0.1354, 0.9372, 0.1298], ["H", "4c", 0.1675, 0.3541, 0.4469], ["H", "4c", 0.1653, 0.3716, 0.0202], ["H", "4c", 0.1814, 1.0236, 0.8085], ["H", "4c", 0.2071, 0.5761, 0.1425], ["H", "4c", 0.236, 0.8917, 0.384], ["H", "4c", 0.2508, 0.4102, 0.0065], ["C", "4c", 0.0107, 0.7104, 0.804], ["C", "4c", 0.0134, 0.9323, 0.7297], ["C", "4c", 0.0466, 0.0489, 0.2472], ["C", "4c", 0.0518, 0.6858, 0.1327], ["C", "4c", 0.0699, 0.0306, 0.6464], ["C", "4c", 0.0871, 0.8942, 0.1659], ["C", "4c", 0.1207, 0.668, 0.532], ["C", "4c", 0.1247, 0.8557, 0.6343], ["C", "4c", 0.1705, 0.5007, 0.5263], ["C", "4c", 0.1789, 0.8754, 0.7305], ["C", "4c", 0.2101, 0.4053, 0.0835], ["C", "4c", 0.2245, 0.519, 0.6213], ["C", "4c", 0.2286, 0.7075, 0.7236], ["O", "4c", 0.2166, 0.2145, 0.188], ["F", "4c", 0.063, 0.2166, 0.9461]], "relaxed_in": "r²SCAN+rVV10", "starting_structure": "a measured one from the Crystallography Open Database"}, "values": {"band_gap_eV": 3.75, "gap_type": "indirect", "valence_top_at": "zone-boundary point k = (1, 0, −0.5)", "conduction_bottom_at": "zone-boundary point k = (0.5, 0.5, 0)", "least_direct_gap_eV": 3.83, "least_direct_gap_at": "zone-boundary point k = (1, 0, −0.5)", "band_gap_with_spin_orbit_eV": 3.75}, "ground_state": {"method": "r²SCAN+rVV10", "program": "dft", "energy_above_hull_meV_per_atom": 191, "band_gap_eV": 2.68, "magnetic_order": "none"}, "notes_on_the_results": {"notes": ["Spin–orbit coupling doesn't change the gap in r²SCAN on this structure, and so is taken not to change HSE06's."]}, "run_times": {"this_property": ["HSE06 single point with band energies (57 atoms, 25 k-points, bands at 5 k-points): 61 s on 16 vCPUs (AMD EPYC).", "r²SCAN single point, 2 runs (57 atoms): 8 s (25 k-points) and 21 s (100 k-points) on 16 vCPUs (AMD EPYC).", "r²SCAN single point with band energies, 3 runs (57 atoms, 25 k-points): from 13 s (bands at 15 k-points) to 22 s (bands at 56 k-points) on 16 vCPUs (AMD EPYC), summing to 50 s.", "r²SCAN+SOC single point with band energies (57 atoms, 25 k-points, with a search for the band edges over many further k-points): 91 s on 16 vCPUs (AMD EPYC).", "Together these used 62 vCPU-minutes.", "Of these, the runs added for a study of the band edges with spin–orbit coupling (methods run: r²SCAN, r²SCAN+SOC) used 45 vCPU-minutes.", "A calculation may also rest on runs that weren't added for it."]}}